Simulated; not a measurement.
{"material": "amorphous Zn₇₆Ga₂₄ oxide", "family": "amorphous oxide semiconductors", "design": {"base": "Zn", "second": "Ga", "second_percent": 24, "third": null, "third_percent": 0, "fourth": null, "fourth_percent": 0}, "nominal_atomic_percent": {"Ga": 11.32, "O": 52.83, "Zn": 35.85}, "method": "One cell of this glass, which learned potentials quenched from the melt and DFT then relaxed. One cell's values scatter about the glass's. Springs kept the hot anions from pairing. So fast a quench leaves more disorder than a real glass has, and the composition may really crystallise or unmix. VASP then calculated the cells in r²SCAN+rVV10 at one k-point, without spin. A cell counts as relaxed if no force is over 0.15 eV/Å. A learned potential proposes how the ions follow a strain or a field, and directions in which it slides are pinned. That can leave one cell's modulus a fifth too high. The moduli are Voigt's averages, an upper bound. Neighbours are counted within 1.32 times the cation's usual distance to its three nearest anions, and their means are over the cations. The mean bond length averages each kind of bond's median. The formation energy is from the elements' crystals and molecules, whose runs had their own cutoff and k-meshes, with no correction. The electrons' responses are plain r²SCAN's. ε∞ is from our DFT code, by perturbation theory on a 3×3×3 mesh, with the cells as VASP had relaxed them. The ions' part of κ is VASP's, with Born charges from a finite field at one k-point. The spectrum is VASP's, of independent electrons on a 3×3×3 mesh, with the empty bands raised by HSE06's shift. Tauc's line is fitted where α is 30,000 to 200,000 per cm, and no gap is given where it ends well below the cells' lowest transitions. The index is at 633 nm, from our DFT code's ε∞, with that spectrum's dispersion.", "check_against_measurements": {"summary": "Against measurements on dense films and bulk glasses of oxides and oxynitrides, this method's mean error, and its root-mean-square error in a change, were: density 1% low and 5% (45 cases); Young's modulus 18% low and 21% (29 cases); index 1% high and 3% (34 cases); dielectric constant κ 3% low and 37% (76 cases); Tauc gap 13% low and 23% (31 cases, and 1 with no value). Over amorphous materials of all sorts, they were 1% high and 2% for 50 bond lengths, and 1% high and 13% for 53 coordination numbers. No formation energy or thermal conductivity was compared. Those cases had ε∞ from VASP's finite field at one k-point, so the index and κ with our DFT code's ε∞ haven't been compared with measurements.", "properties": {"density": {"bar": "met", "least_change_taken_as_resolved": "12%"}, "Young's modulus": {"bar": "missed, with an error in a change of 21% (23% among films), against a bar of 11% and 64% for predicting no change", "least_change_taken_as_resolved": "26%"}, "refractive index": {"bar": "missed, with an error in a change of 4.1% among films, against a bar of 3.5% and 19% for predicting no change", "least_change_taken_as_resolved": "7%"}, "dielectric constant κ": {"bar": "missed, with an error in a change of 37% (45% among films), against a bar of 15% and 90% for predicting no change", "least_change_taken_as_resolved": "57%"}, "mean bond length": {"bar": "missed, with an error in a change of 2.7% among films, against a bar of 2% and 22% for predicting no change", "least_change_taken_as_resolved": "4%"}, "mean coordination number": {"bar": "missed, with an error in a change of 13% (15% among films), against a bar of 10% and 69% for predicting no change", "least_change_taken_as_resolved": "17%"}}}, "atoms_in_the_cell": {"Ga": 12, "O": 55, "Zn": 37}, "density_g_per_cm3": 5.412, "youngs_modulus_gpa": 90.86, "mean_coordination": 4.204, "mean_bond_length_angstrom": 1.968, "formation_energy_ev_per_atom": -1.661, "static_dielectric_constant": 13.529, "refractive_index": 2.066, "bulk_modulus_gpa": 89.46, "shear_modulus_gpa": 34.139, "electronic_dielectric_constant": 4.038, "hse06_gap_between_levels_at_gamma_ev": 2.361, "failures": [], "structure_from_the_learned_potential": {"cubic_cell_side_angstrom": 10.835, "positions_angstrom": {"Ga": [[9.812, 0.381, 7.026], [1.993, 6.217, 7.902], [4.208, 4.493, 4.2], [10.059, 6.366, 5.007], [8.354, 5.831, 7.564], [2.554, 9.659, 4.055], [1.056, 7.646, 10.69], [7.746, 10.606, 3.219], [10.379, 1.593, 4.056], [6.823, 0.685, 6.268], [6.678, 0.892, 9.57], [0.471, 2.321, 0.924]], "O": [[7.188, 3.298, 1.996], [10.071, 0.851, 0.581], [2.341, 6.931, 1.027], [9.787, 7.995, 5.793], [1.707, 1.445, 10.564], [5.59, 4.898, 10.782], [8.531, 7.409, 8.514], [2.969, 3.928, 10.23], [3.511, 0.272, 3.414], [3.774, 6.483, 8.528], [0.77, 1.186, 2.714], [1.566, 4.439, 7.541], [6.808, 1.668, 7.94], [9.105, 9.393, 2.962], [6.812, 9.903, 9.484], [0.747, 9.352, 0.304], [4.268, 2.347, 1.865], [6.819, 5.728, 6.508], [6.638, 10.77, 1.723], [4.919, 1.247, 9.964], [0.97, 9.069, 3.302], [10.814, 3.211, 4.738], [10.506, 6.788, 0.843], [8.194, 10.368, 6.873], [7.832, 2.132, 10.357], [8.299, 5.371, 0.304], [6.531, 10.47, 4.569], [9.747, 5.316, 6.468], [0.775, 6.092, 3.954], [0.119, 10.154, 8.107], [4.932, 7.981, 0.493], [1.696, 3.558, 1.891], [4.796, 3.705, 7.616], [7.352, 2.335, 5.598], [10.785, 3.429, 10.116], [10.493, 0.261, 5.311], [3.632, 8.143, 3.953], [10.185, 2.069, 7.607], [2.563, 1.808, 7.648], [3.288, 2.929, 4.712], [4.004, 5.296, 2.504], [8.01, 4.255, 8.461], [5.67, 8.332, 6.696], [0.725, 7.022, 9.024], [8.716, 6.09, 3.666], [6.263, 7.458, 3.414], [9.967, 3.597, 1.873], [8.687, 1.366, 3.256], [3.114, 9.466, 8.644], [7.66, 7.917, 0.804], [1.588, 7.378, 6.554], [4.967, 0.472, 6.59], [3.729, 5.572, 5.619], [2.609, 10.217, 5.818], [5.997, 4.367, 4.069]], "Zn": [[10.284, 4.926, 0.289], [5.018, 6.436, 6.903], [7.354, 8.907, 7.878], [2.572, 2.089, 2.953], [5.368, 3.95, 1.731], [0.482, 4.256, 3.226], [4.205, 9.533, 7.089], [3.512, 2.086, 0.062], [1.966, 10.782, 7.654], [10.757, 3.644, 6.606], [4.354, 7.275, 2.303], [8.102, 7.742, 2.668], [2.442, 6.872, 4.957], [10.27, 9.341, 4.58], [6.876, 5.987, 4.588], [8.558, 1.927, 1.315], [6.712, 3.503, 7.05], [7.218, 3.986, 10.264], [0.022, 8.219, 7.471], [5.025, 0.655, 2.296], [2.685, 4.977, 0.993], [6.41, 9.356, 0.42], [6.371, 6.548, 0.406], [5.653, 8.722, 4.745], [8.434, 4.788, 2.212], [7.206, 2.82, 3.85], [10.831, 10.292, 1.861], [1.606, 2.971, 9.058], [3.883, 8.197, 9.751], [3.647, 1.065, 5.338], [8.946, 7.178, 10.403], [4.394, 4.698, 9.231], [3.072, 3.608, 6.617], [0.467, 0.014, 9.989], [9.224, 2.739, 9.085], [0.928, 7.307, 2.416], [4.534, 1.722, 8.122]]}}, "structure_relaxed_by_dft": {"cubic_cell_side_angstrom": 10.827, "positions_angstrom": {"Ga": [[9.805, 0.378, 7.023], [1.982, 6.216, 7.884], [4.208, 4.49, 4.196], [10.066, 6.36, 5.01], [8.36, 5.83, 7.568], [2.549, 9.654, 4.053], [1.069, 7.642, 10.679], [7.744, 10.602, 3.218], [10.384, 1.596, 4.056], [6.819, 0.689, 6.26], [6.674, 0.886, 9.562], [0.452, 2.314, 0.931]], "O": [[7.163, 3.298, 1.992], [10.037, 0.839, 0.586], [2.355, 6.919, 1.028], [9.735, 7.986, 5.793], [1.687, 1.436, 10.551], [5.575, 4.913, 10.762], [8.551, 7.419, 8.51], [2.962, 3.914, 10.21], [3.514, 0.273, 3.408], [3.768, 6.49, 8.519], [0.776, 1.176, 2.704], [1.564, 4.433, 7.536], [6.83, 1.67, 7.931], [9.109, 9.387, 2.961], [6.825, 9.886, 9.462], [0.744, 9.344, 0.316], [4.265, 2.337, 1.857], [6.815, 5.725, 6.518], [6.659, 10.796, 1.703], [4.909, 1.238, 9.952], [0.964, 9.05, 3.308], [0.01, 3.21, 4.746], [10.507, 6.775, 0.849], [8.189, 10.346, 6.841], [7.818, 2.139, 10.353], [8.281, 5.377, 0.307], [6.5, 10.478, 4.55], [9.751, 5.303, 6.469], [0.789, 6.086, 3.95], [0.109, 10.137, 8.115], [4.939, 7.984, 0.496], [1.695, 3.554, 1.882], [4.797, 3.699, 7.602], [7.369, 2.336, 5.592], [10.769, 3.43, 10.115], [10.517, 0.261, 5.315], [3.647, 8.142, 3.953], [10.196, 2.061, 7.618], [2.551, 1.81, 7.644], [3.288, 2.919, 4.706], [4.012, 5.289, 2.497], [8.01, 4.254, 8.464], [5.665, 8.323, 6.68], [0.711, 7.01, 9.018], [8.718, 6.08, 3.663], [6.266, 7.454, 3.4], [9.955, 3.594, 1.881], [8.689, 1.372, 3.262], [3.109, 9.463, 8.642], [7.677, 7.929, 0.804], [1.554, 7.377, 6.536], [4.962, 0.475, 6.593], [3.717, 5.568, 5.622], [2.616, 10.204, 5.823], [6.002, 4.36, 4.112]], "Zn": [[10.271, 4.922, 0.302], [5.011, 6.426, 6.897], [7.345, 8.89, 7.849], [2.57, 2.083, 2.941], [5.352, 3.942, 1.7], [0.497, 4.259, 3.227], [4.2, 9.521, 7.082], [3.493, 2.064, 0.058], [1.954, 10.775, 7.646], [10.755, 3.636, 6.613], [4.349, 7.273, 2.291], [8.114, 7.728, 2.665], [2.447, 6.882, 4.953], [10.26, 9.334, 4.595], [6.877, 5.994, 4.592], [8.518, 1.911, 1.317], [6.714, 3.513, 7.032], [7.201, 3.989, 10.249], [10.808, 8.203, 7.477], [5.035, 0.653, 2.305], [2.694, 4.966, 0.982], [6.424, 9.36, 0.42], [6.384, 6.555, 0.405], [5.63, 8.722, 4.726], [8.415, 4.783, 2.214], [7.197, 2.824, 3.846], [10.802, 10.272, 1.869], [1.587, 2.964, 9.049], [3.883, 8.195, 9.751], [3.654, 1.065, 5.328], [8.955, 7.19, 10.399], [4.383, 4.695, 9.213], [3.064, 3.6, 6.606], [0.431, 0.011, 9.987], [9.211, 2.732, 9.083], [0.923, 7.299, 2.413], [4.522, 1.726, 8.111]]}}, "run_times": ["melt and quench on the learned potential PET-MAD-S 1.6, 6 runs (95 to 104 atoms): 2,023 to 4,549 s each on 16 vCPUs (AMD EPYC, Intel Xeon).", "r²SCAN response to a field in our DFT code, 4 runs (95 to 104 atoms): 25 to 31 s each on one H100."]}